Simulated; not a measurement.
{"formula": "Sr2NiRhO6", "space_group": "P2_1/c", "property": "refractive index and optical absorption", "method": {"name": "r²SCAN+U by independent particles, moved to HSE06's gap, without excitons, local fields, phonons or spin–orbit coupling", "program": "dft", "known_error": "We have no test on magnets, and in our tests on 54 other crystals with direct gaps over 1.2 eV, it missed the refractive index measured below the gap by 3% on average."}, "notes": ["The onsets share the error of HSE06's gap. In our tests on 44 magnetic insulators of 3d metals, HSE06 missed the measured gap, mostly an edge of absorption, by 0.7 eV on average, and was usually too wide.", "The remaining notes are on the crystal's structure and ground state.", "r²SCAN+U can choose the wrong magnetic order, or give one to a crystal that really has none."], "caution": "Some of these results are doubtful; see the notes after them.", "values": {"refractive_index_at_long_wavelengths": 3.14, "electronic_permittivity": 9.88, "refractive_index_at_589_nm": 3.23, "refractive_index_at_589_nm_by_polarisation": {"at 49° from a": 2.84, "along b": 3.38, "at 14° from c": 3.49}, "birefringence_at_long_wavelengths": 0.044, "birefringence_at_589_nm": 0.644, "abbe_number": null, "onset_of_direct_absorption_at_1_per_μm_eV": 1.36, "onset_above_band_gap_eV": 0.08, "onset_of_direct_absorption_at_10_per_μm_eV": 1.49, "direct_absorption_at_589_nm_per_μm": 44, "efficiency_of_an_ideal_solar_cell_0.5_μm_thick_by_direct_absorption_percent": 31.2}, "structure": {"cell": {"a": 5.553, "b": 5.524, "c": 9.6, "beta": 125.27}, "sites": [["Sr", "4e", 0.2522, 0.0183, 0.7498], ["Ni", "2a", 0, 0, 0], ["Rh", "2d", 0.5, 0, 0.5], ["O", "4e", 0.2106, 0.0028, 0.2565], ["O", "4e", 0.2566, 0.7187, 0.0247], ["O", "4e", 0.3067, 0.2298, 0.0238]], "relaxed_in": "r²SCAN+U (U = 2.4 eV on Ni)", "starting_structure": "a calculated one from the Alexandria database"}, "ground_state": {"method": "r²SCAN+U", "program": "dft", "energy_above_hull_meV_per_atom": 0, "magnetic_order": "antiferromagnetic"}, "notes_on_the_results": {"notes": ["Every transition is moved up by 0.68 eV, which makes the least direct gap 1.34 eV, as in HSE06. The band gap in HSE06 is 1.28 eV, and without phonons nothing is absorbed between the two.", "The transition across r²SCAN+U's least direct gap is weak: its Kane energy 2|p|²/m is 0.01 eV, as a mean over polarisations. Several states lie at each end, and the Kane energy is summed over those at one end. The first transition at that point whose mean Kane energy is 1 eV or more lies 2.41 eV higher.", "The polarisations' onsets lie close together: their spread, from where one reaches 1 per μm to where all do, is 0.03 eV.", "Up to 8 eV, the mean ε₂, smoothed, has peaks of 15 at 1.9 eV, 7.1 at 4.0 eV and 3.3 at 6.2 eV.", "Light of 589 nm lies above the direct gap, so the index there is the real part of a complex one, which we haven't tested and which can change fast with the wavelength. The mean index doesn't rise from 656 nm to 486, where it is 3.88 and 1.97, so it has no Abbe number.", "Sunlight (AM1.5G) offers 36.3 mA/cm² above the band gap of 1.28 eV, of which a film 500 nm thick on a mirror, with no reflection at its front, absorbs 34.4 by direct transitions. With only the radiative loss of a perfect absorber with that gap, a film's efficiency would be 31.2%. That is as uncertain as the absorption near the edge.", "The shift exceeds the gap that it corrects, so the strength of the absorption near the edge is uncertain. Where that absorption is strong, the index is uncertain too, even at long wavelengths. In a magnet one shift for all transitions is crude, and those within an ion's own shell, which colour many such crystals, are missing. Its magnetic order, with its orbitals, has less symmetry than the given structure, and so adds to any difference between polarisations. Domains, or warmth, would average that part out.", "HSE06 can hold up moments and open a false gap in a compound of a 4d or 5d metal that is really a metal, as many ruthenates and molybdates are.", "The remaining notes are on the crystal's structure and ground state.", "In its magnetic order, a distortion shifts atoms by up to 0.02 Å, which is averaged out in the structure that is given.", "The crystal has moments on Rh, which has no U, and in our tests on such compounds the gap in r²SCAN+U was typically a third of HSE06's.", "The ground state leaves out spin–orbit coupling, which is strong on Rh, and can change or remove the moments, and with them the order and any gap."]}, "run_times": {"this_property": ["HSE06 single point with band energies (40 atoms, 16 k-points, bands at 10 k-points, spin-polarised): 3.5 min on 32 vCPUs (AMD EPYC).", "r²SCAN+U single point with independent-particle optics, 2 runs (40 atoms, 96 k-points, spin-polarised): 6.4 min (1 k-point for the optics, 130 empty bands) and 92 min (189 empty bands) on 16 vCPUs (AMD EPYC).", "Together these used 28 vCPU-hours."]}}